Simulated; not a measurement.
{"formula": "NbS2Cl2", "space_group": "C2/m", "property": "an insulator's gap by GW with its levels iterated, and r²SCAN's screening held", "method": {"name": "evGW₀, starting from the crystal as relaxed in r²SCAN+rVV10", "program": "VASP 6.6.1; our DFT code", "as_run": ["evGW₀, by VASP on top of our DFT code's G₀W₀, on the structure that r²SCAN+rVV10 relaxed in our DFT code, without spin–orbit coupling or phonons. The levels in G are iterated, while the orbitals and the screening stay r²SCAN's."], "by_quantity": ["band gap, least direct gap: evGW₀"], "in_general": "The quasiparticle levels are put back into the Green's function until they reproduce themselves, while the orbitals and the screening stay r²SCAN's. That suits s and p semiconductors, and fails where r²SCAN's bands are poor. Spin–orbit coupling and phonons are left out. On nine simple solids it missed measured gaps, with phonons' effect removed, by 0.1 eV on average and 0.4 at worst. Our DFT code calculates the first step and VASP the further cycles. Our own scripts extrapolate the first step in plane waves and k-points, add the cycles' change, and interpolate onto denser bands."}, "notes": ["evGW₀, by VASP on top of our DFT code's G₀W₀, on the structure that r²SCAN+rVV10 relaxed in our DFT code, without spin–orbit coupling or phonons. The levels in G are iterated, while the orbitals and the screening stay r²SCAN's."], "values": {"band_gap_by_evGW₀_in_eV": 3.03, "least_direct_gap_by_evGW₀_in_eV": 3.03}, "structure": {"cell": {"a": 6.258, "b": 11.107, "c": 6.666, "beta": 110.84}, "sites": [["Nb", "4g", 0, 0.129, 0], ["S", "4i", 0.1513, 0, 0.326], ["S", "4i", 0.3448, 0, 0.1413], ["Cl", "8j", 0.2235, 0.2075, 0.769]], "relaxed_in": "r²SCAN+rVV10", "starting_structure": "a measured one from the Crystallography Open Database"}, "notes_on_the_results": {"notes": ["Band gap by evGW₀: 3.03 eV, direct, at the zone-boundary point k = (0, 1, 0.5). Other k-points, in another valley or along a flat band, lie so near an edge in energy that whether the gap is direct is too close to tell. Taken at face value, the valence band is 0.05 eV lower at a point near k = (0.25, 0.75, 0.3) than at the zone-boundary point k = (0, 1, 0.5). Here k is in the reciprocal axes of the conventional cell.", "Between the two edge states r²SCAN gives a gap of 1.65 eV, one step of GW from it gives 2.85 and evGW₀ gives 3.03.", "One step keeps only the share Z of the correction, 0.77 at the top and 0.77 at the bottom, and iterating the levels restores part of the rest.", "Convergence: the first step is our DFT code's, extrapolated in its k-mesh and basis, with a remainder that is fitted to higher cutoffs in small cells. What the cycles add to it is VASP's, on 8 k-points with the screening cut off at 100 eV. The numerical error is about ±0.09 eV, its largest part from the first step's extrapolations."], "on_the_method": {"caveats": ["The numerical error is about ±0.09 eV, its largest part from the first step's extrapolations."], "uncertainty_of_the_calculation": {"band gap": "0.09 eV"}}}, "run_times": {"this_calculation": ["Our DFT code, G₀W₀@r²SCAN quasiparticle energies with their ground state, 5 runs (10 atoms): from 13 s (3 k-points, 531 bands, 100 eV screening cutoff) to 36 s (3 k-points, 1,081 bands, 165 eV screening cutoff) on 4 vCPUs (AMD EPYC), summing to 1.8 min.", "Our DFT code, G₀W₀@r²SCAN quasiparticle energies with their ground state (10 atoms, 3 k-points, 2,100 bands, 260 eV screening cutoff): 15 s on 16 vCPUs (AMD EPYC).", "Our DFT code, r²SCAN+rVV10 single point with band energies (10 atoms, 45 k-points, bands at 12 k-points): 7 s on 4 vCPUs (AMD EPYC)."]}}